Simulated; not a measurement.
{"formula": "FrRb3S2", "space_group": "P-4m2", "property": "relaxed structure and formation energy", "method": {"name": "r²SCAN+rVV10", "program": "dft", "known_error": "On compounds with a large volume per atom in our tests, it missed measured formation enthalpies by 0.06 eV per atom and volumes by 1.7% on average."}, "notes": ["A learned potential took the relaxation's first steps, and DFT finished it. No distortion of lower symmetry was looked for, except any that an order of spins or orbitals brings, so the crystal may be unstable against one.", "The values with spin–orbit coupling rest on a further run, with no atom moved. All the others leave it out.", "The hull is built from a list of measured and predicted phases of these elements, in the same method. Most of those were relaxed by a learned potential and then loosely by DFT, which in a few left the potential's cell as it was.", "A label such as Rb1 counts that element's sites, in the structure's order.", "Our list of phases has no other structure of this formula, so none was compared.", "Nearly all the compounds of Fr from which the hull is built are copies of like elements' compounds, so a missing competing phase is likelier than usual.", "Francium has no stable isotope, so this crystal is radioactive.", "The gap in r²SCAN+rVV10 is typically 20 to 30% too narrow, by our tests."], "structure": {"cell": {"a": 5.556, "c": 7.854}, "sites": [["Fr", "1a", 0, 0, 0], ["Rb", "1b", 0.5, 0.5, 0], ["Rb", "1c", 0.5, 0.5, 0.5], ["Rb", "1d", 0, 0, 0.5], ["S", "2g", 0, 0.5, 0.2617]], "relaxed_in": "r²SCAN+rVV10", "before_relaxation": {"source": "a guess, made by putting other elements into another crystal's structure, with its cell estimated from like compounds, by learned potentials and a fit to DFT's volumes", "space_group": "P-4m2", "cell": {"a": 5.606, "c": 7.927}, "sites": [["Fr", "1a", 0, 0, 0], ["Rb", "1b", 0.5, 0.5, 0], ["Rb", "1c", 0.5, 0.5, 0.5], ["Rb", "1d", 0, 0, 0.5], ["S", "2g", 0, 0.5, 0.2577]]}}, "values": {"formation_energy_eV_per_atom": -1.198, "energy_above_hull_meV_per_atom": 20, "band_gap_eV": 1.9, "gap_is_direct": false, "least_direct_gap_eV": 2.05, "density_g_per_cm3": 3.72, "volume_Å3_per_atom": 40.4, "magnetic_order": "none", "formation_energy_with_spin_orbit_eV_per_atom": -1.201, "band_gap_with_spin_orbit_eV": 1.87, "least_direct_gap_with_spin_orbit_eV": 2.02, "dimensions_of_bonding": 3, "is_polar": false, "nearest_neighbours_Å": {"Rb–S": 3.35, "Fr–S": 3.46}, "neighbours": {"Fr": "4 S at 3.46 Å [FrS₄ tetrahedron]", "Rb1": "4 S at 3.46 Å [RbS₄ tetrahedron]", "Rb2": "4 S at 3.35 Å [RbS₄ tetrahedron]", "Rb3": "4 S at 3.35 Å [RbS₄ tetrahedron]", "S": "6 Rb (4 at 3.35 and 2 at 3.46 Å) and 2 Fr at 3.46 Å [SRb₆Fr₂ cube]"}, "shortest_distances_of_other_pairs_Å": {"Fr–Rb": 3.93, "Rb–Rb": 3.93}, "lowest_mixture_of_other_formulas": [{"formula": "Rb2S", "space_group": "Fm-3m", "share_of_atoms": 0.5, "formation_energy_eV_per_atom": -1.227, "structure_is_from": "the Materials Project"}, {"formula": "FrRbS", "space_group": "P4/nmm", "share_of_atoms": 0.5, "formation_energy_eV_per_atom": -1.208, "structure_is_by_analogy": true}], "energy_above_that_mixture_meV_per_atom": 20}, "notes_on_the_results": {"notes": ["The formation energy is relative to bcc Fr (a calculated form, as the solid has never been made), bcc Rb and orthorhombic S₈.", "The relaxed crystal is itself among the listed phases, one built by analogy with a form of CsRb₃S₂.", "No moments survive from a start with parallel spins.", "The band gap is indirect, from M to Γ. The least direct gap lies at Γ."]}, "run_times": {"relaxation_and_ground_state": ["The learned potential PET-MAD, first guess at the structure, which DFT may not use (6 atoms): 14 s on 4 vCPUs (AMD EPYC).", "r²SCAN+rVV10 single point, 2 runs (6 atoms, 36 k-points): 15 s and 22 s (spin-polarised) on 4 vCPUs (Intel Xeon).", "r²SCAN+rVV10 relaxation, 2 runs (6 atoms): 29 s (150 k-points, 2 steps) and 58 s (36 k-points, 6 steps) on 4 vCPUs.", "r²SCAN+rVV10 single point with band energies, 2 runs (6 atoms, 36 k-points): 12 s (bands at 49 k-points) and 16 s (bands at 8 k-points) on 4 vCPUs.", "r²SCAN+rVV10+SOC single point with band energies (6 atoms, 36 k-points, bands at 9 k-points): 65 s on 4 vCPUs (Intel Xeon).", "Together these used 15 vCPU-minutes."]}}